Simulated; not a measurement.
{"formula": "ScRh2Zn", "space_group": "P4/mmm", "property": "Bader charges", "method": {"name": "r²SCAN, with Bader's analysis of the density", "program": "our DFT code", "known_error": "In our tests on over 100 crystals, our DFT code's and VASP's mean charges of an element differed by 0.01 e in the median, and by about 0.3 e at most, in perchlorates, where our DFT code's match a calculation with all the electrons."}, "notes": ["A Bader charge is not an oxidation state: in a salt it's usually smaller, and in an alloy it also counts how the atoms share the space.", "Our own script averages the atoms' charges, and gives any maximum of the density on a bond between two like atoms of a non-metal or metalloid to those atoms.", "Electrons between the atoms, as in an electride, count as an atom's unless the density has a maximum there."], "structure": {"cell": {"a": 3.136, "c": 6.029}, "sites": [["Sc", "1a", 0, 0, 0], ["Rh", "2h", 0.5, 0.5, 0.2648], ["Zn", "1b", 0, 0, 0.5]], "relaxed_in": "r²SCAN", "starting_structure": "a calculated one from the Open Quantum Materials Database"}, "values": {"mean_charges_e": {"Sc": 1.57, "Rh": -0.96, "Zn": 0.36}, "mean_basin_volumes_Å3": {"Sc": 9.7, "Rh": 19.1, "Zn": 11.4}}, "ground_state": {"method": "r²SCAN", "program": "our DFT code", "energy_above_hull_meV_per_atom": 22, "magnetic_order": "none"}, "notes_on_the_results": {"notes": ["The remaining notes are on the crystal's structure and ground state.", "The crystal lies 22 meV per atom above another structure of this formula, one from OQMD in space group P4/mmm too but with its atoms arranged differently."]}, "run_times": {"this_property": ["Our DFT code, r²SCAN single point with Bader charges (4 atoms, 3,584 k-points): 31 s on 4 vCPUs (Intel Xeon)."]}}